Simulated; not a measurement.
{"material": "amorphous Ta₆₈Si₁₃Ti₁₃Ga₆ oxide", "family": "optical oxide films and glasses", "design": {"base": "Ta", "second": "Si", "second_percent": 13, "third": "Ti", "third_percent": 13, "fourth": "Ga", "fourth_percent": 6}, "nominal_atomic_percent": {"Ga": 1.81, "O": 69.79, "Si": 3.93, "Ta": 20.54, "Ti": 3.93}, "method": "One cell of this glass, which learned potentials quenched from the melt and DFT then relaxed. One cell's values scatter about the glass's. Springs kept the hot anions from pairing. So fast a quench leaves more disorder than a real glass has, and the composition may really crystallise or unmix. VASP then calculated the cells in r²SCAN+rVV10 at one k-point, without spin. A cell counts as relaxed if no force is over 0.15 eV/Å. A learned potential proposes how the ions follow a strain or a field, and directions in which it slides are pinned. That can leave one cell's modulus a fifth too high. The moduli are Voigt's averages, an upper bound. Neighbours are counted within 1.32 times the cation's usual distance to its three nearest anions, and their means are over the cations. The mean bond length averages each kind of bond's median. The formation energy is from the elements' crystals and molecules, whose runs had their own cutoff and k-meshes, with no correction. The electrons' responses are plain r²SCAN's. The spectrum is of independent electrons on a finer mesh, with the empty bands raised by HSE06's shift. Tauc's line is fitted where α is 30,000 to 200,000 per cm, and no gap is given where it ends well below the cells' lowest transitions. The index is at 633 nm, from ε∞ in a finite field, with that spectrum's dispersion.", "check_against_measurements": {"summary": "Against measurements on dense films and bulk glasses of oxides and oxynitrides, this method's mean error, and its root-mean-square error in a change, were: density 1% low and 5% (45 cases); Young's modulus 18% low and 21% (29 cases); index 1% high and 3% (34 cases); dielectric constant κ 3% low and 37% (76 cases); Tauc gap 13% low and 23% (31 cases, and 1 with no value). Over amorphous materials of all sorts, they were 1% high and 2% for 50 bond lengths, and 1% high and 13% for 53 coordination numbers. No formation energy or thermal conductivity was compared.", "properties": {"density": {"bar": "met", "least_change_taken_as_resolved": "12%"}, "Young's modulus": {"bar": "missed, with an error in a change of 21% (23% among films), against a bar of 11% and 64% for predicting no change", "least_change_taken_as_resolved": "26%"}, "refractive index": {"bar": "missed, with an error in a change of 4.1% among films, against a bar of 3.5% and 19% for predicting no change", "least_change_taken_as_resolved": "7%"}, "dielectric constant κ": {"bar": "missed, with an error in a change of 37% (45% among films), against a bar of 15% and 90% for predicting no change", "least_change_taken_as_resolved": "57%"}, "Tauc gap": {"bar": "missed, with an error in a change of 23%, against a bar of 9% and 39% for predicting no change", "least_change_taken_as_resolved": "26%"}, "mean bond length": {"bar": "missed, with an error in a change of 2.7% among films, against a bar of 2% and 22% for predicting no change", "least_change_taken_as_resolved": "4%"}, "mean coordination number": {"bar": "missed, with an error in a change of 13% (15% among films), against a bar of 10% and 69% for predicting no change", "least_change_taken_as_resolved": "17%"}}}, "atoms_in_the_cell": {"Ga": 2, "O": 69, "Si": 4, "Ta": 20, "Ti": 4}, "density_g_per_cm3": 6.086, "youngs_modulus_gpa": 87.464, "mean_coordination": 5.233, "mean_bond_length_angstrom": 1.905, "formation_energy_ev_per_atom": -2.986, "static_dielectric_constant": 16.216, "refractive_index": 2.011, "tauc_gap_ev": 4.525, "bulk_modulus_gpa": 64.96, "shear_modulus_gpa": 34.284, "electronic_dielectric_constant": 3.888, "hse06_gap_between_levels_at_gamma_ev": 4.559, "failures": [], "structure_from_the_learned_potential": {"cubic_cell_side_angstrom": 11.253, "positions_angstrom": {"Ga": [[10.675, 7.431, 5.993], [7.407, 7.542, 9.878]], "O": [[0.371, 4.552, 4.278], [9.876, 9.836, 3.683], [10.283, 6.174, 11.193], [7.665, 5.735, 9.525], [3.885, 1.978, 0.353], [10.342, 4.25, 2.046], [1.318, 9.359, 7.607], [4.663, 8.587, 6.8], [7.691, 0.467, 3.384], [9.573, 4.743, 5.701], [2.87, 4.969, 7.495], [3.868, 8.33, 0.844], [8.078, 4.168, 3.782], [7.413, 6.212, 5.974], [1.539, 2.235, 3.695], [6.05, 6.267, 2.843], [4.358, 6.196, 5.327], [11.14, 9.703, 9.85], [5.599, 4.139, 4.626], [10.311, 8.697, 1.285], [5.076, 6.208, 8.927], [1.699, 4.207, 1.947], [5.124, 11.074, 5.223], [10.834, 3.59, 10.902], [5.162, 3.886, 10.342], [0.636, 0.112, 5.126], [2.809, 7.382, 8.79], [10.225, 6.926, 4.16], [5.629, 10.641, 0.676], [1.421, 8.173, 11.141], [2.115, 10.905, 10.42], [4.242, 1.118, 8.738], [2.861, 0.052, 6.656], [1.572, 5.306, 10.445], [6.873, 7.952, 8.005], [0.45, 8.674, 5.09], [0.634, 6.702, 1.952], [6.895, 8.713, 5.441], [5.797, 4.456, 7.126], [8.522, 0.079, 8.857], [0.555, 2.633, 6.102], [2.951, 4.345, 4.405], [3.7, 9.564, 9.18], [0.269, 7.302, 9.072], [7.745, 2.711, 6.133], [4.45, 4.061, 2.201], [4.099, 2.603, 6.247], [10.251, 1.704, 4.102], [9.782, 2.381, 8.065], [9.181, 8.017, 6.76], [6.849, 7.155, 0.607], [6.487, 1.801, 1.34], [8.884, 8.608, 10.18], [5.865, 8.579, 10.201], [0.59, 6.177, 6.656], [6.869, 4.528, 1.049], [5.186, 8.945, 3.082], [3.117, 9.234, 4.892], [1.448, 9.063, 2.652], [3.19, 6.628, 2.7], [10.743, 0.973, 10.101], [8.743, 0.086, 0.433], [8.813, 0.254, 6.183], [0.27, 4.326, 8.235], [8.641, 6.228, 2.329], [6.332, 0.717, 7.362], [7.396, 9.417, 1.895], [1.78, 2.339, 9.385], [7.244, 2.955, 8.799]], "Si": [[7.606, 7.738, 6.544], [7.18, 5.977, 1.694], [0.499, 1.693, 4.799], [1.682, 3.853, 3.528]], "Ta": [[5.692, 8.788, 1.1], [7.273, 0.012, 1.526], [7.996, 1.575, 7.702], [1.861, 9.14, 9.455], [3.064, 1.212, 10.13], [5.407, 3.234, 0.872], [4.533, 0.934, 6.789], [4.788, 8.068, 8.581], [7.213, 4.369, 5.496], [5.095, 9.254, 4.937], [10.57, 7.964, 10.763], [1.499, 5.89, 8.627], [0.366, 4.996, 0.764], [9.679, 5.106, 3.54], [1.732, 9.953, 5.875], [4.436, 5.538, 3.531], [6.251, 4.651, 9.013], [9.194, 0.181, 4.426], [11.128, 2.651, 9.353], [10.975, 8.387, 3.025]], "Ti": [[11.205, 4.393, 6.288], [2.276, 7.821, 1.612], [9.615, 10.818, 10.119], [4.057, 4.551, 6.219]]}}, "structure_relaxed_by_dft": {"cubic_cell_side_angstrom": 11.212, "positions_angstrom": {"Ga": [[10.629, 7.389, 5.981], [7.377, 7.512, 9.829]], "O": [[0.371, 4.493, 4.28], [9.821, 9.762, 3.663], [10.223, 6.119, 11.14], [7.682, 5.709, 9.446], [3.913, 1.922, 0.369], [10.299, 4.173, 2.019], [1.331, 9.358, 7.576], [4.623, 8.623, 6.791], [7.74, 0.458, 3.431], [9.518, 4.675, 5.697], [2.89, 4.971, 7.467], [3.842, 8.313, 0.815], [8.036, 4.124, 3.753], [7.42, 6.226, 5.938], [1.577, 2.199, 3.728], [6.046, 6.266, 2.775], [4.362, 6.239, 5.287], [11.086, 9.654, 9.797], [5.587, 4.174, 4.612], [10.248, 8.656, 1.262], [5.074, 6.223, 8.959], [1.699, 4.166, 1.942], [5.071, 11.054, 5.128], [10.777, 3.553, 10.838], [5.096, 3.87, 10.305], [0.464, 0.093, 5.091], [2.803, 7.379, 8.797], [10.18, 6.852, 4.171], [5.632, 10.626, 0.704], [1.385, 8.136, 11.104], [2.065, 10.855, 10.421], [4.179, 1.094, 8.648], [2.774, 0.153, 6.497], [1.579, 5.29, 10.412], [6.843, 7.948, 7.97], [0.445, 8.615, 5.051], [0.598, 6.643, 1.945], [6.858, 8.712, 5.409], [5.799, 4.505, 7.111], [8.429, 0.082, 8.894], [0.617, 2.604, 6.15], [2.964, 4.354, 4.39], [3.686, 9.576, 9.17], [0.254, 7.267, 9.01], [7.668, 2.695, 6.131], [4.455, 4.043, 2.2], [4.14, 2.641, 6.2], [10.196, 1.814, 4.141], [9.724, 2.364, 8.013], [9.158, 8.046, 6.743], [6.87, 7.141, 0.556], [6.521, 1.801, 1.354], [8.848, 8.598, 10.126], [5.858, 8.609, 10.171], [0.6, 6.131, 6.628], [6.867, 4.514, 0.987], [5.14, 8.891, 3.054], [3.071, 9.2, 4.859], [1.415, 9.014, 2.631], [3.159, 6.597, 2.671], [10.711, 0.939, 10.044], [8.77, 0.071, 0.508], [8.803, 0.246, 6.208], [0.29, 4.307, 8.218], [8.647, 6.193, 2.303], [6.287, 0.648, 7.311], [7.373, 9.357, 1.92], [1.792, 2.322, 9.392], [7.165, 2.912, 8.784]], "Si": [[7.585, 7.752, 6.513], [7.192, 5.954, 1.642], [0.488, 1.706, 4.815], [1.701, 3.821, 3.525]], "Ta": [[5.685, 8.772, 1.086], [7.289, 0.015, 1.592], [7.935, 1.535, 7.685], [1.837, 9.122, 9.44], [3.072, 1.168, 10.104], [5.397, 3.203, 0.866], [4.5, 0.943, 6.709], [4.776, 8.082, 8.57], [7.217, 4.373, 5.49], [5.048, 9.22, 4.906], [10.521, 7.91, 10.716], [1.516, 5.875, 8.594], [0.356, 4.949, 0.752], [9.651, 5.033, 3.518], [1.684, 9.927, 5.83], [4.444, 5.541, 3.495], [6.232, 4.638, 9.003], [9.264, 0.181, 4.465], [11.094, 2.616, 9.297], [10.906, 8.313, 3.007]], "Ti": [[11.157, 4.346, 6.296], [2.275, 7.795, 1.595], [9.566, 10.762, 10.116], [4.082, 4.577, 6.183]]}}, "run_times": ["melt and quench on the learned potential PET-MAD-S 1.6 (with VASP's single points, to correct its pressure), 6 runs (99 to 103 atoms): 4,525 to 6,183 s each on 4 vCPUs (AMD EPYC, Intel Xeon).", "r²SCAN+rVV10 relaxation in VASP, 6 runs (99 to 103 atoms): 1,113 to 4,307 s each on 16 vCPUs (AMD EPYC, Intel Xeon).", "r²SCAN response to a field in VASP, 4 runs (99 to 100 atoms): 1,209 to 3,255 s each on 16 vCPUs (AMD EPYC, Intel Xeon).", "r²SCAN response to a field in VASP (again, by damped steps, as the Born charges had missed their sum rule), 3 runs (99 to 100 atoms): 1,756 to 2,871 s each on 16 vCPUs (AMD EPYC, Intel Xeon).", "r²SCAN+rVV10 force constants in VASP, 4 runs (99 to 100 atoms): 1,026 to 1,586 s each on 16 vCPUs (AMD EPYC, Intel Xeon).", "r²SCAN+rVV10 elastic constants in VASP, 6 runs (99 to 103 atoms): 1,699 to 2,711 s each on 16 vCPUs (AMD EPYC, Intel Xeon).", "HSE06 levels in VASP, 4 runs (99 to 100 atoms): 226 to 337 s each on 16 vCPUs (AMD EPYC, Intel Xeon).", "r²SCAN optical spectrum in VASP, 4 runs (99 to 100 atoms): 489 to 1,766 s each on 16 vCPUs (AMD EPYC, Intel Xeon)."]}